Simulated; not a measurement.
{"formula": "CsLiCl2", "space_group": "C2/c", "property": "electronic permittivity and Born charges", "method": {"name": "HSE06 perturbation theory, with the ions held, on the structure from r²SCAN+rVV10", "program": "dft", "known_error": "In our tests of HSE06 on 19 crystals without moments, the electronic permittivity was typically 2% from the measured one, and at worst 35% too low."}, "notes": ["The indices and the reflectance, at normal incidence, hold well below the gap and above the vibrations, and the polarisability is by Clausius and Mossotti's relation. A single permittivity is a mean over directions, and the single index and the reflectance follow from the mean electronic permittivity. The principal indices are listed lowest first, and the birefringence is their spread.", "Tensors have x along a and y in the plane of a and b, and a Born tensor is that of the atom at its site's listed position, with a row for each direction of the field. An element's sites are numbered in the structure's order.", "The structure's stability wasn't tested in HSE06.", "The remaining notes are on the crystal's structure and ground state.", "The gap of a halide in r²SCAN+rVV10 is typically 25 to 35% too narrow, by our tests."], "caution": "Some of these results are doubtful; see the notes after them.", "structure": {"cell": {"a": 7.164, "b": 13.422, "c": 9.691, "beta": 97.26}, "sites": [["Cs", "8f", 0.2216, 0.0983, 0.4364], ["Li", "8f", 0.2409, 0.1974, 0.8665], ["Cl", "4e", 0, 0.3168, 0.25], ["Cl", "4e", 0, 0.8969, 0.25], ["Cl", "8f", 0.2004, 0.3677, 0.9081]], "relaxed_in": "r²SCAN+rVV10", "starting_structure": "a calculated one from the Materials Project"}, "values": {"electronic_permittivity": 2.46, "refractive_index": 1.57, "principal_refractive_indices": [1.558, 1.566, 1.578], "birefringence": 0.02, "reflectance_below_the_gap": 0.049, "electronic_polarisability_Å3_per_formula_unit": 9.02, "electronic_permittivity_tensor": [[2.45, 0, 0], [0, 2.43, 0], [0, 0, 2.49]], "born_charges_e": [{"site": "Cs", "mean": 1.3, "tensor": [[1.31, 0.03, 0], [0.04, 1.23, -0.04], [-0.01, -0.04, 1.37]]}, {"site": "Li", "mean": 0.98, "tensor": [[0.95, 0.07, -0.04], [0.07, 0.99, 0.03], [-0.03, 0.06, 0.99]]}, {"site": "Cl1", "mean": -1.14, "tensor": [[-1.3, 0, 0.1], [0, -0.94, 0], [0.1, 0, -1.19]]}, {"site": "Cl2", "mean": -1.14, "tensor": [[-1.12, 0, -0.12], [0, -1.11, 0], [-0.12, 0, -1.19]]}, {"site": "Cl3", "mean": -1.14, "tensor": [[-1.05, 0.01, 0.05], [0.01, -1.19, -0.01], [0.04, -0.03, -1.17]]}]}, "ground_state": {"method": "r²SCAN+rVV10", "program": "dft", "energy_above_hull_meV_per_atom": 2, "magnetic_order": "none"}, "notes_on_the_results": {"notes": ["Those differ slightly, which adds to the error of any difference between the runs, and can by itself fail a check.", "The field's k-mesh was a little too coarse. So HSE06's response is corrected by two thirds of the change that r²SCAN shows from that mesh to a converged one, since HSE06's electronic permittivity changed by about that share in our tests. Uncorrected, the mean electronic permittivity is 2.45."]}, "run_times": {"this_property": ["HSE06 single point (16 atoms, 8 k-points): 15 s on 16 vCPUs (Intel Xeon).", "HSE06 DFPT permittivity and Born charges with their ground state (16 atoms, 8 k-points): 6.7 min on 16 vCPUs (Intel Xeon).", "r²SCAN DFPT permittivity and Born charges with their ground state (16 atoms, 8 k-points): 58 s on 16 vCPUs (Intel Xeon).", "r²SCAN DFPT permittivity and Born charges with their ground state (16 atoms, 24 k-points, further k-points of its own for the field's response): 13 s on 16 vCPUs (AMD EPYC).", "Together these used 2.2 vCPU-hours."]}}